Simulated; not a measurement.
{"formula": "BaCoV2O8", "space_group": "P-3", "property": "Bader charges", "method": {"name": "r²SCAN+U (U = 2.3 eV on Co and 1 eV on V), with Bader's analysis of the density", "program": "our DFT code", "known_error": "In our tests on over 100 crystals, our DFT code's and VASP's mean charges of an element differed by 0.01 e in the median, and by about 0.3 e at most, in perchlorates, where our DFT code's match a calculation with all the electrons."}, "notes": ["A Bader charge is not an oxidation state: in a salt it's usually smaller, and in an alloy it also counts how the atoms share the space.", "Our own script averages the atoms' charges, and gives any maximum of the density on a bond between two like atoms of a non-metal or metalloid to those atoms.", "The remaining notes are on the crystal's structure and ground state.", "In our tests on oxides, the gap in r²SCAN with a U missed measured ones by 0.5 eV on average, and was about as often too wide as too narrow.", "r²SCAN+U can choose the wrong magnetic order, or give one to a crystal that really has none."], "caution": "The crystal's structure or ground state is in some doubt; see the notes after the results.", "structure": {"cell": {"a": 5.106, "c": 7.211}, "sites": [["Ba", "1a", 0, 0, 0], ["Co", "1b", 0, 0, 0.5], ["V", "2d", "1/3", "2/3", 0.2891], ["O", "2d", "1/3", "2/3", 0.0595], ["O", "6g", 0.0417, 0.31, 0.3477]], "relaxed_in": "r²SCAN+U (U = 2.3 eV on Co and 1 eV on V)", "starting_structure": "a calculated one from the Alexandria database"}, "values": {"mean_charges_e": {"Ba": 1.68, "Co": 1.79, "V": 2.27, "O": -1.0}, "mean_basin_volumes_Å3": {"Ba": 23.6, "Co": 6.5, "V": 7.6, "O": 14.7}}, "ground_state": {"method": "r²SCAN+U", "program": "our DFT code", "energy_above_hull_meV_per_atom": 83, "magnetic_order": "ferromagnetic", "kind_of_order_is_decided_in_this_method": false}, "notes_on_the_results": {"notes": ["The remaining notes are on the crystal's structure and ground state.", "The magnetic order is undecided, since the lowest states are too close to rank with confidence."]}, "run_times": {"this_property": ["Our DFT code, r²SCAN+U single point with Bader charges (12 atoms, 288 k-points, spin-polarised): 23 s on 16 vCPUs (AMD EPYC)."]}}